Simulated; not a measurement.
{"formula": "Mg2Te3O8", "space_group": "C2/c", "property": "Seebeck coefficient against doping and temperature", "of": {"carriers": "holes"}, "method": {"name": "Boltzmann equation at a constant relaxation time, on HSE06's bands with spin–orbit coupling, as our own script fitted them to its levels and r²SCAN's", "program": "The DFT code and BoltzTraP2 26.3.1", "known_error": "In our only tests with gaps over 1 eV in r²SCAN, on three oxides and TiCoSb, whose gaps reach 2.2 eV, it fell short of all 14 measured coefficients, typically by a third."}, "notes": ["BoltzTraP2 interpolated the bands from 286 k-points that symmetry leaves distinct, and misses further points near the edges by about 2 meV.", "Each mass is that of one parabolic band with as many holes and the same conductivity or Seebeck coefficient.", "The values without an axis are for grains of all orientations side by side. In so low a symmetry the axes are the conductivity's principal ones, which are found anew at each doping and temperature.", "While one sign of carrier conducts, the coefficient depends on how the relaxation time changes with energy, and not on its length. The second set of values has scattering in proportion to the density of states, which in doped crystals missed measurements by more, nearly always falling short, and sometimes had the wrong sign.", "The highest power factor is sought among the dopings of 10¹⁷ to 10²¹ per cm³ that give the coefficient the carriers' own sign, and leave the Fermi level within 0.5 eV of the gap.", "Doping only moves the Fermi level in the static crystal's bands, which is crude at 10²¹ per cm³. Phonon drag and polarons are left out, and whether the crystal can be so doped or so heated isn't calculated.", "The remaining notes are on the crystal's structure and ground state.", "The gap in r²SCAN is typically 20 to 30% too narrow, by our tests."], "values": {"net_doping_per_cm3": [1e+18, 1e+19, 1e+20, 1e+21], "seebeck_coefficient_microvolt_per_K": {"300 K": [650, 453, 260, 83], "600 K": [722, 523, 326, 132], "900 K": [759, 561, 363, 167]}, "seebeck_coefficient_with_scattering_by_density_of_states_microvolt_per_K": {"300 K": [590, 392, 206, 52], "600 K": [676, 477, 281, 90], "900 K": [718, 520, 322, 126]}, "seebeck_coefficient_by_axis_microvolt_per_K": {"best conducting": {"300 K": [653, 455, 261, 81], "600 K": [719, 521, 323, 127], "900 K": [755, 557, 358, 162]}, "second": {"300 K": [654, 456, 263, 87], "600 K": [723, 525, 327, 131], "900 K": [757, 559, 360, 162]}, "third": {"300 K": [626, 428, 238, 108], "600 K": [742, 544, 348, 172], "900 K": [797, 598, 401, 211]}}, "conductivity_over_relaxation_time_1e18_per_ohm_m_s": {"300 K": [0.02, 0.2, 1.9, 17], "600 K": [0.016, 0.16, 1.5, 13], "900 K": [0.012, 0.12, 1.1, 9.9]}, "conductivity_over_relaxation_time_by_axis_1e18_per_ohm_m_s": {"best conducting": {"300 K": [0.045, 0.45, 4.4, 40], "600 K": [0.035, 0.35, 3.5, 29], "900 K": [0.026, 0.26, 2.5, 22]}, "second": {"300 K": [0.0095, 0.095, 0.93, 8.5], "600 K": [0.0076, 0.076, 0.75, 6.4], "900 K": [0.0057, 0.057, 0.56, 4.8]}, "third": {"300 K": [0.0051, 0.051, 0.48, 3.6], "600 K": [0.0039, 0.039, 0.38, 3.5], "900 K": [0.0034, 0.034, 0.33, 3.1]}}, "fermi_level_below_the_valence_band_top_eV": {"300 K": [-0.13, -0.07, -0.01, 0.09], "600 K": [-0.32, -0.2, -0.08, 0.06], "900 K": [-0.54, -0.36, -0.18, 0.02]}, "conductivity_mass_in_electron_masses": {"300 K": [1.4, 1.4, 1.4, 1.6], "600 K": [1.8, 1.8, 1.8, 2.2], "900 K": [2.4, 2.4, 2.5, 2.9]}, "seebeck_mass_in_electron_masses": {"300 K": [3.4, 3.4, 3.4, 2.9], "600 K": [2.9, 2.9, 2.9, 2.5], "900 K": [2.6, 2.6, 2.6, 2.4]}, "highest_power_factor_over_relaxation_time_1e10_W_per_m_K2_s": {"300 K": 17, "600 K": 25, "900 K": 28}, "doping_at_that_power_factor_per_cm3": {"300 K": 4e+20, "600 K": 5e+20, "900 K": 7e+20}, "seebeck_coefficient_at_that_power_factor_microvolt_per_K": {"300 K": 155, "600 K": 186, "900 K": 192}, "gap_of_these_bands_eV": 4.76}, "structure": {"cell": {"a": 12.64, "b": 5.232, "c": 11.616, "beta": 98.52}, "sites": [["Mg", "8f", 0.2322, 0.1917, 0.3528], ["Te", "4e", 0, 0.8405, 0.25], ["Te", "8f", 0.1366, 0.1881, 0.0568], ["O", "8f", 0.0804, 0.0659, 0.3528], ["O", "8f", 0.1143, 0.1334, 0.636], ["O", "8f", 0.2005, 0.3544, 0.1926], ["O", "8f", 0.2369, 0.4916, 0.9733]], "relaxed_in": "r²SCAN", "starting_structure": "a calculated one from the Materials Project"}, "ground_state": {"method": "r²SCAN", "program": "dft", "energy_above_hull_meV_per_atom": 0, "magnetic_order": "none"}, "notes_on_the_results": {"notes": ["The bands are r²SCAN's, corrected by a fit to HSE06's own levels at 36 k-points. Near the edges the fit misses a point that is left out of it by about 6 meV, on average.", "The bands have a gap of 4.76 eV, against a gap of 3.91 eV in r²SCAN with spin–orbit coupling.", "Within 0.3 eV of their top, the valence bands have maxima at the zone-boundary point k = (0.5, 0.5, −0.5) (2 valleys), at Γ (one valley, 0.14 eV lower) and at a point near k = (0.4, 0.07, 0.33) (4 valleys, 0.27 eV lower). Here k is in the reciprocal axes of the conventional cell. Valleys with a barrier of under 15 meV between them count as one."]}, "run_times": {"this_property": ["r²SCAN+SOC single point with band energies, 9 runs (26 atoms, 24 k-points): from 17 s (bands at 6 k-points) to 1.9 min (bands at 64 k-points) on 16 vCPUs, summing to 7.2 min.", "Gaussian-process model of a hybrid's correction to the bands, 3 runs: 1 to 3 s each on 4 vCPUs (AMD EPYC), summing to 5 s.", "HSE06+SOC single point with band energies, 5 runs (26 atoms, 15 k-points, bands at 6 k-points, light settings): 85 s to 1.9 min each on 32 vCPUs (AMD EPYC), summing to 8.1 min.", "BoltzTraP2, band interpolation and Boltzmann transport (26 atoms, 14 bands, 286 irreducible k-points): 5 s on 4 vCPUs (AMD EPYC).", "BoltzTraP2, band interpolation and search for valleys (26 atoms, 14 bands, 286 irreducible k-points): 4 s on 4 vCPUs (AMD EPYC).", "Together these used 6.3 vCPU-hours."]}}